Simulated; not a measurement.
{"formula": "CaInF5", "space_group": "C2/c", "property": "point defect", "of": {"defect": "Mg on In's site"}, "method": {"name": "HSE06 supercell at one k-point, with the atoms held where r²SCAN left them after a search in PBEsol, and corrected for its size", "program": "VASP 6.6.1, with our DFT code for the band gap and the permittivities, and pydefect 0.10.1 for the correction", "known_error": "Only two deep acceptors' levels were checked, which were 0.06 and 0.13 eV deeper than measured; it binds localised holes less deeply than our study in r²SCAN, by up to 2 eV in the widest gaps."}, "notes": ["Charges from +1 to −1 were calculated, in a supercell of 70 atoms whose images lie 10.4 Å apart. There, at one mean-value k-point, away from Γ, VASP relaxed eleven defect structures with PBEsol, and then, with r²SCAN, the best at each charge that the defect held. A relaxation stops, often at its first step in the second functional, once it is predicted to gain under 4 meV more in the first or 8 meV in the second, and that gain is counted. One that runs out of steps may have up to 50 meV left. The size correction (after Kumagai and Oba) uses a static permittivity of 4.7 to 9.2 by axis.", "Only the nearest neighbours are listed, so longer bonds may be left out.", "The remaining notes are on the crystal's structure and ground state.", "The gap of a halide in r²SCAN is typically 25 to 35% too narrow, by our tests."], "caution": "Some of these results are doubtful; see the notes after them.", "structure": {"cell": {"a": 9.325, "b": 6.735, "c": 7.945, "beta": 115.2}, "sites": [["Ca", "4e", 0, 0.4613, 0.25], ["In", "4a", 0, 0, 0], ["F", "4e", 0, 0.1044, 0.25], ["F", "8f", 0.0122, 0.3052, 0.9661], ["F", "8f", 0.2397, 0.025, 0.6255]], "relaxed_in": "r²SCAN", "starting_structure": "a calculated one, made by putting other elements into a structure from the Materials Project or the Crystallography Open Database and relaxing it with the learned potential PET-OMat"}, "values": {"host_band_gap_eV": 7.37, "stable_charges": [0, -1], "further_charges_may_be_stable": true, "transition_levels": [{"charges": "0/-1", "above_valence_band_eV": 1.82, "below_conduction_band_eV": 5.55}]}, "ground_state": {"method": "r²SCAN", "program": "our DFT code", "energy_above_hull_meV_per_atom": 32, "magnetic_order": "none"}, "notes_on_the_results": {"notes": ["VASP then ran HSE06 on two of the defect's structures and on the perfect cell, with the atoms held. Those are the states that were stable in r²SCAN or might become so, and the hybrid hasn't tested any other charge. The valence-band top is the perfect cell's highest level, moved by r²SCAN's step from its k-point to the true top, and the gap of 7.4 eV is HSE06's by our DFT code.", "As the Fermi level rises through the gap, the defect's charge goes from 0 to −1. (0/−1) lies 1.82 eV above the valence-band top and 5.55 eV below the conduction-band bottom. No positive state was found to be stable in the gap (but no starting structure put a second hole into the first one's distortion).", "Counting from the valence-band top, the study from r²SCAN's energies, in the same gap, has (0/−1) at 3.40 eV. That study's energy at a charge of 0 isn't plain r²SCAN's, whose self-interaction tends to spread a carrier. The trapped hole's energy is taken from its orbital, as calculated in the same structure without that carrier.", "At a charge of −1, it has 6 F at 1.93 to 2.03 Å, where In had 6 F at 2.03 to 2.11 Å. At a charge of 0, with one unpaired electron and 98% of the atoms' spin on two F, it has 6 F at 1.86 to 2.04 Å, where In had 6 F at 2.03 to 2.11 Å.", "With self-interaction taken out, the study in r²SCAN traps a hole 3.40 eV from the valence-band top, at a charge of 0. Methods can differ by half an eV or more on such a carrier, even on one structure.", "HSE06 often makes so wide a gap too narrow, by a few tenths of an eV or, in the widest, by over 2 eV, so levels may lie further from one edge or both than is given, and one just inside the true gap may be missed.", "Another form of this crystal is 1 meV per atom lower, so this one may be unstable to a distortion that this supercell can't hold."]}, "run_times": {"this_property": ["Our DFT code, r²SCAN single point (14 atoms, 48 k-points): 11 s on 4 vCPUs (Intel Xeon).", "Our DFT code, HSE06 single point with band energies (14 atoms, 30 k-points, bands at 2 k-points): 34 s on 16 vCPUs (AMD EPYC).", "Our DFT code, r²SCAN single point with band energies (14 atoms, 98 k-points, bands at 4 k-points): 17 s on 4 vCPUs (Intel Xeon).", "Our DFT code, r²SCAN DFPT Γ-point phonons, permittivity and Born charges with their ground state (14 atoms, 48 k-points, further k-points of its own for the field's response): 26 s on 16 vCPUs (AMD EPYC).", "pydefect, finite-size charge corrections, 19 runs: 2 s each on 4 vCPUs (Intel Xeon), summing to 38 s.", "Its runs, timed or not, include those on the perfect crystal, and the semilocal search for the defect's structures."]}}